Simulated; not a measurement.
{"property": "capture of carriers at a defect's level", "host": "β-Si₃N₄", "formula": "Si3N4", "space_group": "P6_3/m", "defect": "As on a site of N", "symbol": "As_N", "level": "(+1/0)", "lies_on": "site 1 of N's 2 kinds (3 Si at a mean 1.73 Å in the crystal)", "method": "Every value is calculated by DFT, and not measured, in our plane-wave PAW DFT code. Each is under its method's name: the screened hybrid HSE06; DD-r²SCAN, which is r²SCAN with a share of 1/ε∞ = 0.248 of unscreened exact exchange; the middle-range hybrid HISS; or plain r²SCAN, whose gap is too narrow. The cell has 168 sites, on r²SCAN's lattice, with one mean-value k-point and smooth cutoffs centred on 480 eV (HSE06 and HISS) and 510 eV (DD-r²SCAN and r²SCAN). Each charge's start came from a search of many sites, shapes and spins in r²SCAN and HSE06. HSE06 relaxed those starts. To find two states that a downhill path joins, one charge's structure is then given the other charge and relaxed. Each method relaxed both states at those spins, and followed each along the line through the minima, with closed shells kept unpolarised. Lower electronic states were searched for at both minima's structures, and not at the other points. The points take a looser SCF tolerance than the default, which moved a test's energy by under 0.2 meV. Where the carrier leaves its orbital on the defect, the difference of the two curves is extended as a straight line. Levels have Kumagai and Oba's correction (Phys. Rev. B 89, 195205), and count from that method's own band edges. The ions beyond the cell are added, as a second vibration that a point charge displaces, to the relaxation energies, Huang–Rhys factors, light, barriers and cross-sections. Cross-sections follow Alkauskas, Yan and Van de Walle (Phys. Rev. B 90, 075202), on each method's anharmonic curves. All take HSE06's electron–phonon coupling with the bands within 26 meV of the edge, uncorrected for the cell's charge, and a point charge's Sommerfeld factor at HSE06's harmonic mean mass. That analysis is by our own code. There is no spin–orbit coupling, dispersion term, vibrational entropy or narrowing of the gap by vibrations.", "lab_check": {"result": "This kind missed most of the marks that were set before it was compared with measurements. Only its levels passed. The figures are HSE06's, mostly for Si, Ge and GaN, and no gate oxide or silicon nitride was checked.", "levels": "Passed in HSE06 and DD-r²SCAN, and missed in the other two. 55 of 57 were found, and missed by 0.13 eV on average (10% of the gap), and by up to 0.67. DD-r²SCAN's missed by 0.13, HISS's by 0.18 and r²SCAN's by 0.28. Differences within a host missed by 0.14 eV, which is 90% of their mean size, though those over 0.2 eV had the right sign in 93% of pairs. The only three in oxides (Ga₂O₃ and ZnO) were all about 0.4 eV too shallow (34 to 71% of their depth). HSE06's gaps of GaN and AlN are 8% too narrow, and the other hybrids' 5 to 16% too wide. Oxides' gaps may be further off.", "relaxation_energies": "Missed. 20 were too large by 0.17 eV on average (53% of the measured mean), as an offset and not a factor, and the other hybrids' were larger still. In GaN about 0.07 eV of that comes from how the measured ones are defined. Changes within a host were good to 28%, and those over 0.1 eV had the right sign in 96% of pairs. Ten phonon energies were 37% too low, largely as they leave out the ions beyond the cell.", "light": "Missed. All 16 energies were too low, by 0.45 eV on average (17%; DD-r²SCAN's missed by 12% and HISS's by 11%) and by up to 1.3 in ZnO, though changes over 0.2 eV within a host all had the right sign. Ten widths in GaN were within 11% on average, but their order was unreliable.", "cross_sections": "Missed badly. 30 of 44 got a value. The 16 that release under three times their relaxation energy were off by a median factor of 10, and by up to 10⁵. The other 14 were off by a median factor of about 6,000, and by up to 10¹⁰ or more, nearly all too low, as were all 7 at attractive centres.", "barriers": "Missed. The cross-sections' own had a value for only 11, which missed by 0.02 eV on average, or as much as their size. Of the 16 classical barriers on the curves, 8 were under 0.1 eV, and the rest were 0.12 to 2.3 eV. So a high barrier or a small cross-section here doesn't show that the real capture is slow."}, "known_error": "A random sample, of 69 levels of 25 defects, was repeated in HSE06 in a cell about twice as large, at one k-point. In gaps over 2 eV the levels moved by 0.3% of the gap on average, the relaxation energies by 1.5% of their mean and the barriers by 5% of theirs. In narrower gaps those were 1.3%, 7% and 27%, the last mostly in a few cases. Cross-sections typically moved under twofold, but at worst by over 10⁵ (in Ge). By the later, fuller set of those repeats, about one in nine distances between the minima, and one in seven Huang–Rhys factors, moved by 10% or more. Searching 26 crossings in all coordinates changed their barriers by about 20% of their mean, and lowered 5 by over 0.1 eV. In a small cell, VASP's HSE06 repeated 172 sums of the two relaxation energies to 0.3% of their mean in the wider gaps, and to 0.5% in the narrower. In one more it ended in another electronic state, and was 55% higher. A barrier that rests on an extended curve is rough. Searching 47 defects again, with three times the random moves, found a state that was over 0.1 eV lower at 5 of their 154 stable charges (3%), all in oxides.", "definitions": "Q is the mass-weighted distance along the straight line from the higher charge's minimum (x = 0) to the lower's (x = 1). A charge's relaxation energy is its energy at the other's structure above its own minimum. Its phonon energy is from the cell's curvature along Q about that minimum, and its Huang–Rhys factor counts the phonons in its relaxation. A barrier on the curves is the least classical energy at which the two states meet, with the carrier at its band's edge. Tunnelling or a crossing off the line can make a real activation energy far lower, and a repulsive centre's field adds to it. Marcus's is (released − λ)²/4λ, for the mean relaxation energy λ, where the two are within twofold. A capture is inverted if it releases more than the final charge's relaxation energy. Light's energies are vertical ones, between the level and that band's edge. They're given where they lie in the gap and both charges keep the carrier on the defect, and don't show that it glows. A width is at half height, for a Gaussian. It takes one vibration along the line for all those in the cell, and so is narrower than they would give wherever soft and stiff ones both take part. A cross-section is for direct capture by many phonons alone, into one final structure, and is the coefficient over √(3kT/m), with the density-of-states mass. It leaves out capture through excited or hydrogen-like states, other vibrations, Auger capture and light, so a real one can be far larger. The carrier is taken to be in its band, though many oxides trap holes by themselves. A host's atom between the sites, with an empty site beside it, has sometimes just swung aside by about 1 Å, with its bonds whole. A small v is a vacancy.", "notes_with_values_in_HSE06_unless_they_name_another_method": ["Some of these results are doubtful; see the notes after them."], "band_gap_eV": {"HSE06": 5.77, "DD-r²SCAN": 6.95, "HISS": 6.62, "r²SCAN": 4.99}, "level_above_valence_band_eV": {"HSE06": 2.34, "DD-r²SCAN": 2.92, "HISS": 2.84, "r²SCAN": 1.78}, "distance_between_the_minima_u½Å": {"HSE06": 1.06, "DD-r²SCAN": 1.04, "HISS": 1.03, "r²SCAN": 1.04}, "longest_move_of_an_atom_Å": {"HSE06": 0.15, "DD-r²SCAN": 0.14, "HISS": 0.14, "r²SCAN": 0.14}, "part_of_each_relaxation_energy_from_ions_beyond_the_cell_eV": 0.21, "states": [{"charge": 1, "net_spin_μB": 1, "structure_in_HSE06": "One As lies on a 3-fold site of N, with 3 Si at 2.18 Å and 2 N at 2.79 to 2.80 Å.", "relaxation_energy_eV": {"HSE06": 0.75, "DD-r²SCAN": 0.78, "HISS": 0.79, "r²SCAN": 0.72}, "phonon_energy_meV": {"HSE06": 64, "DD-r²SCAN": 67, "HISS": 68, "r²SCAN": 64}, "Huang_Rhys_factor": {"HSE06": 10.0, "DD-r²SCAN": 10.0, "HISS": 10.0, "r²SCAN": 9.7}}, {"charge": 0, "net_spin_μB": 0, "structure_in_HSE06": "One As lies on a 3-fold site of N, with 3 Si at 2.13 Å.", "relaxation_energy_eV": {"HSE06": 0.8, "DD-r²SCAN": 0.83, "HISS": 0.84, "r²SCAN": 0.78}, "phonon_energy_meV": {"HSE06": 67, "DD-r²SCAN": 69, "HISS": 71, "r²SCAN": 67}, "Huang_Rhys_factor": {"HSE06": 11.0, "DD-r²SCAN": 11.0, "HISS": 11.0, "r²SCAN": 10.0}}], "electron_capture": {"reaction": "As_N(+1) + e⁻ → As_N(0)", "centre": "attractive", "energy_released_eV": {"HSE06": 3.43, "DD-r²SCAN": 4.03, "HISS": 3.78, "r²SCAN": 3.21}, "barrier_on_the_curves_eV": {"DD-r²SCAN": "over 2.5"}, "Marcus's_barrier_eV": {"HSE06": 2.25, "DD-r²SCAN": "over 2.5", "HISS": "over 2.5", "r²SCAN": 2.01}, "emitted_light_eV": {"HSE06": 2.62, "DD-r²SCAN": 3.21, "HISS": 2.95, "r²SCAN": 2.43}, "its_width_at_0_K_eV": {"HSE06": 0.61, "DD-r²SCAN": 0.63, "HISS": 0.63, "r²SCAN": 0.61}, "absorbed_light_that_frees_the_carrier_eV": {"HSE06": 4.18, "DD-r²SCAN": 4.81, "HISS": 4.58, "r²SCAN": 3.93}, "doubts_on_the_cross_section": "In HSE06 the capture releases over three times its relaxation energy, where one vibration gives far too little, and other routes usually take over. The coupling along the line is very weak, as it is where symmetry forbids it, so other vibrations, or a band just past the edge, may carry the capture. An attractive centre often captures much faster through its hydrogen-like states.", "direct_multiphonon_cross_section_at_300_K_cm²": {"HSE06": "under 1e-24", "DD-r²SCAN": "under 1e-24", "HISS": "under 1e-24", "r²SCAN": "under 1e-24"}, "in_HSE06": {"coupling_eV_per_u½Å": 0.0024, "coupling_taken_at": "As_N(0)", "Sommerfeld_factor_at_300_K": 14.0}}, "hole_capture": {"reaction": "As_N(0) + h⁺ → As_N(+1)", "centre": "neutral", "energy_released_eV": {"HSE06": 2.34, "DD-r²SCAN": 2.92, "HISS": 2.84, "r²SCAN": 1.78}, "Marcus's_barrier_eV": {"HSE06": 0.78, "DD-r²SCAN": 1.39, "HISS": 1.26, "r²SCAN": 0.35}, "emitted_light_eV": {"HSE06": 1.59, "DD-r²SCAN": 2.14, "HISS": 2.05, "r²SCAN": 1.05}, "its_width_at_0_K_eV": {"HSE06": 0.58, "DD-r²SCAN": 0.59, "HISS": 0.6, "r²SCAN": 0.56}, "absorbed_light_that_frees_the_carrier_eV": {"HSE06": 3.14, "DD-r²SCAN": 3.74, "HISS": 3.68, "r²SCAN": 2.56}, "doubts_on_the_cross_section": "In HSE06 the capture releases over three times its relaxation energy, where one vibration gives far too little, and other routes usually take over.", "direct_multiphonon_cross_section_at_300_K_cm²": {"HSE06": 3.2e-20, "DD-r²SCAN": 2.6e-23, "HISS": 1.3e-22, "r²SCAN": 1e-17}, "its_range_among_the_hybrids_in_decades": 3.1, "in_HSE06": {"coupling_eV_per_u½Å": 0.04, "coupling_taken_at": "As_N(+1)", "Sommerfeld_factor_at_300_K": 1.0, "coefficient_at_300_K_cm³_per_s": 3.7e-13, "cross_section_cm²": {"150 K": 2.8e-20, "450 K": 6.1e-20}, "its_activation_energy_near_300_K_eV": 0.02}}, "agreement_between_methods": {"the_level_lies": {"in the gap's lower half": "HSE06, DD-r²SCAN, HISS and r²SCAN"}, "the_lower_barrier_on_the_curves_is": {"the hole's": "HSE06, DD-r²SCAN, HISS and r²SCAN"}, "the_electron's_capture_is": {"inverted": "HSE06, DD-r²SCAN, HISS and r²SCAN"}, "the_hole's_capture_is": {"inverted": "HSE06, DD-r²SCAN, HISS and r²SCAN"}, "range_of_λ_among_the_hybrids_as_percent_of_its_mean": 5}, "atoms_in_HSE06": {"orbital_that_takes_the_carrier": "By Löwdin's projections at x = 0.5 and one k-point, which can make like atoms differ, it has 64% on As1 (mostly p), 9% on N1 (mostly p) and 9% on N2 (mostly p), and 0% on the half of the atoms that is furthest from the defect.", "bonds_and_near_distances_that_change_most_Å_from_+1_to_0": ["Si3–As1 2.184 → 2.127", "Si2–As1 2.184 → 2.127", "Si1–As1 2.184 → 2.127", "Si4–N1 1.766 → 1.748", "Si6–N1 1.766 → 1.748", "Si5–N1 1.766 → 1.748"], "columns": "atom | place at x = 0, in Å from the defect's middle | move to x = 1, in Å | moments at x = 0 and 1, in μB | Bader charges likewise", "nearest_atoms": ["As1 | 0.00 0.00 0.00 | 0.00 0.00 0.00 | 0.53 0.00 | -1.44 -1.99", "Si1 | -0.22 -2.17 0.00 | 0.00 0.06 0.00 | 0.03 0.00 | 3.08 3.07", "Si2 | -1.77 1.27 0.00 | 0.05 -0.03 0.00 | 0.03 0.00 | 3.08 3.07", "Si3 | 1.99 0.90 0.00 | -0.05 -0.03 0.00 | 0.03 0.00 | 3.08 3.07", "N1 | 0.00 0.00 2.79 | 0.00 0.00 0.15 | 0.10 0.00 | -2.33 -2.39", "N2 | 0.00 0.00 -2.80 | 0.00 0.00 -0.15 | 0.10 0.00 | -2.33 -2.39", "Si4 | -0.20 -1.75 2.88 | -0.01 0.02 0.01 | 0.01 0.00 | 3.18 3.18", "Si5 | -1.41 1.05 2.88 | 0.02 0.00 0.01 | 0.01 0.00 | 3.18 3.18", "Si6 | 1.62 0.70 2.88 | -0.01 -0.01 0.01 | 0.01 0.00 | 3.18 3.18"]}, "curves_in_HSE06": {"columns": "x | Q in u½Å | the cell's energy in eV above its own minimum, of As_N(+1) | of As_N(0). Brackets mark a point that the curve leaves out, as one charge's electrons are changing their state there or before it, and a dash one that wasn't obtained.", "points": ["-2.16 | -2.29 | 2.590 | 5.628", "-1.04 | -1.10 | 0.601 | 2.447", "-0.50 | -0.53 | 0.141 | 1.344", "0.00 | 0.00 | 0.000 | 0.597", "0.25 | 0.27 | 0.035 | 0.337", "0.50 | 0.53 | 0.138 | 0.150", "0.75 | 0.80 | 0.309 | 0.037", "1.00 | 1.06 | 0.548 | 0.000", "1.48 | 1.57 | 1.198 | 0.140", "2.00 | 2.12 | 2.157 | 0.601", "2.52 | 2.68 | 3.397 | 1.402", "3.07 | 3.26 | (4.942) | 2.603"]}, "host_crystal": {"primitive_cell_Å": ["0.0000 0.0000 -2.9061", "3.8027 -6.5865 0.0000", "-7.6055 0.0000 0.0000"], "supercell_matrix": [[0, 2, 1], [0, 1, -1], [-4, -1, 0]], "nearest_image_Å": 13.2, "means_over_directions_in_r²SCAN": {"optical_permittivity": 4.02, "static_permittivity": 7.75, "mean_longitudinal_optical_phonon_meV": 130}, "masses_of_one_band_and_valley_in_HSE06": {"electron": {"density_of_states": 0.71, "harmonic_mean": 0.47}, "hole": {"density_of_states": 1.0, "harmonic_mean": 0.96}}}, "notes_on_the_results": {"notes_with_values_in_HSE06_unless_they_name_another_method": ["As_N(+1) is never the lowest charge (a negative U), by at least 0.05 eV: +2 and 0 are equal at 1.65 eV from the valence band's edge, though their lowest states and its own aren't all on one kind of site.", "This As_N(0) lies 0.74 eV above the lowest that was found at that charge, which lies on site 2 of N's 2 kinds (3 Si at a mean 1.74 Å in the crystal). The level between the two charges' lowest states, which needs a change of site, is at 1.60 eV from the valence band's edge."]}, "run_times": ["HSE06 relaxation and search for lower electronic states in our DFT code, 4 runs (168 atoms): 16 to 25 s each on one H200.", "HSE06 in our DFT code: both charges' relaxations, the points of both curves, and the searches for lower electronic states (168 atoms): 154 s on one H200.", "HSE06 relaxation of the perfect supercell, and band edges in the primitive cell, in our DFT code (168 atoms): 27 s on one H200.", "HSE06 electron–phonon couplings with the band edges in our DFT code (168 atoms): 106 s on one H200.", "DD-r²SCAN in our DFT code: both charges' relaxations, the points of both curves, and the searches for lower electronic states (168 atoms): 175 s on one H200.", "DD-r²SCAN relaxation of the perfect supercell, and band edges in the primitive cell, in our DFT code (168 atoms): 17 s on one H200.", "HISS in our DFT code: both charges' relaxations, the points of both curves, and the searches for lower electronic states (168 atoms): 197 s on one H200.", "HISS relaxation of the perfect supercell, and band edges in the primitive cell, in our DFT code (168 atoms): 37 s on one H200.", "r²SCAN in our DFT code: both charges' relaxations, the points of both curves, and the searches for lower electronic states (168 atoms): 447 s on 32 vCPUs (AMD EPYC).", "r²SCAN relaxation of the perfect supercell, and band edges in the primitive cell, in our DFT code (168 atoms): 12 s on 32 vCPUs (AMD EPYC)."]}